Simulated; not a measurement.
{"formula": "Sr3PdGa3Ge2", "space_group": "P-62m", "property": "orbital make-up of the electronic states", "method": {"name": "r²SCAN, with Löwdin's projections of the states", "program": "our DFT code", "known_error": "In our tests on 61 crystals, our DFT code and VASP agreed within 0.05 eV on a centre and 1 point on a share nine times in ten, but another choice of orbitals often changes a share by 10 to 60% of itself, and typically moves a centre by 0.1 eV, or by 0.3 for an early metal's d and 0.7 for a metal's p."}, "notes": ["Our DFT code projects the states on free atoms' orbitals, made orthogonal by Löwdin's method, and our own script averages over energy, so counts and shares are approximate.", "A shell's centre is the mean energy of the middle 80% of its filled states, over all its element's atoms, and its marks are the means around their 10% and 90% points. Its count includes its share of the bonds, so a formally empty shell has one too.", "Energies are from the Fermi level, and states are counted down to −12 eV, or −17 for Ga 4s, Ga 4p, Ge 4s and Ge 4p. A shell may have gaps between its marks, so its centre is a mean and needn't be a level. Weight in a distant band can pull a mark far out, and the centre too.", "Densities of states are of both spins, and are converged to about 5%, except beside narrow peaks and in dips. Those at the Fermi level are averaged over about 0.1 eV, so beside a steep edge they take in its tail.", "The rest of the states lies in shells that aren't named, such as most elements' outer s, or in no orbital, as between the atoms. Most metals' empty p shells aren't projected on, so their neighbours' counts and shares take in part of that weight.", "The empty d shell of Sr is projected on for the shares, and not for the counts.", "The d shell of Sr is wide enough to take in part of the neighbours' states, so its weight at the Fermi level can be too high."], "values": {"filled_shells": {"Pd 4d": {"electrons_per_atom": 9.4, "centre_eV": -2.97, "lower_mark_eV": -3.9, "upper_mark_eV": -2.2}, "Ga 4s": {"electrons_per_atom": 1.3, "centre_eV": -5.93, "lower_mark_eV": -8.7, "upper_mark_eV": -1.9}, "Ga 4p": {"electrons_per_atom": 2.3, "centre_eV": -2.61, "lower_mark_eV": -7.4, "upper_mark_eV": -0.3}, "Ge 4s": {"electrons_per_atom": 1.6, "centre_eV": -7.88, "lower_mark_eV": -9.1, "upper_mark_eV": -4.1}, "Ge 4p": {"electrons_per_atom": 3.4, "centre_eV": -1.64, "lower_mark_eV": -4.5, "upper_mark_eV": -0.5}}, "states_at_the_fermi_level_per_eV_per_atom": 0.43, "mean_states_per_eV_per_atom_in_ranges_from_the_fermi_level": {"−1.5 to 0 eV": 0.57, "−0.3 to 0 eV": 0.55, "0 to 0.3 eV": 0.33, "0 to 1.5 eV": 0.32}, "shares_at_the_fermi_level_percent": {"Ga 4p": 35, "Sr 4d": 25, "Ge 4p": 21, "Ga 4s": 7, "Pd 4d": 5, "Ge 4s": 1, "the rest": 5}, "states_at_the_fermi_level_per_eV_per_atom_of_its_element": {"Sr 4d": 0.33, "Pd 4d": 0.21, "Ga 4s": 0.085, "Ga 4p": 0.45, "Ge 4s": 0.019, "Ge 4p": 0.41}}, "structure": {"cell": {"a": 7.229, "c": 4.582}, "sites": [["Sr", "3f", 0.4194, 0, 0], ["Pd", "1a", 0, 0, 0], ["Ga", "3g", 0.7742, 0, 0.5], ["Ge", "2d", "1/3", "2/3", 0.5]], "relaxed_in": "r²SCAN", "starting_structure": "a calculated one from the Alexandria database"}, "ground_state": {"method": "r²SCAN", "program": "our DFT code", "energy_above_hull_meV_per_atom": 129, "magnetic_order": "none"}, "notes_on_the_results": {"notes": ["Within 1.5 eV of the Fermi level the density of states, per eV and atom and averaged over about 0.1 eV, is highest (0.92) at −0.95 eV. It stays above half of that from −2.18 to −0.63 eV, which reaches beyond those 1.5 eV. Within 1.5 eV of the Fermi level it is lowest (0.16) at +0.60 eV."]}, "run_times": {"this_property": ["Our DFT code, r²SCAN single point with density of states, 2 runs (9 atoms, 288 k-points, 1,694-point k-mesh for the density of states): 22 to 25 s each on 16 vCPUs (AMD EPYC).", "Of these, the runs added for the analysis of the shells (methods run: r²SCAN) used 6.7 vCPU-minutes.", "Of these, the runs added for the analysis of the Fermi level (methods run: r²SCAN) used 5.9 vCPU-minutes.", "A calculation may also rest on runs that weren't added for it."]}}